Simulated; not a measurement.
{"formula": "Li2MnF4", "space_group": "P4_322", "property": "refractive index and optical absorption", "method": {"name": "r²SCAN+U by independent particles, moved to HSE06's gap, without excitons, local fields, phonons or spin–orbit coupling", "program": "dft", "known_error": "We have no test on magnets, and in our tests on 54 other crystals with direct gaps over 1.2 eV, it missed the refractive index measured below the gap by 3% on average."}, "notes": ["In a magnet one shift for all transitions is crude, and those within an ion's own shell, which colour many such crystals, are missing.", "The onsets share the error of HSE06's gap. We have no test on such salts of divalent manganese, and in our tests on ten ionic halides without moments, to which it gave 4 to 6 eV, HSE06 was 1.1 to 2.6 eV narrower than the measured band gap.", "The remaining notes are on the crystal's structure and ground state.", "In our tests on five chlorides and bromides, the gap in r²SCAN with a U was up to 1.5 eV too narrow. We have tested no fluoride, whose gap may be several eV too narrow.", "r²SCAN+U can choose the wrong magnetic order, or give one to a crystal that really has none."], "caution": "The crystal's structure or ground state is in some doubt; see the notes after the results.", "values": {"refractive_index_at_long_wavelengths": 1.43, "electronic_permittivity": 2.04, "refractive_index_at_589_nm": 1.44, "refractive_index_at_589_nm_by_polarisation": {"across c": 1.44, "along c": 1.43}, "birefringence_at_long_wavelengths": 0.001, "birefringence_at_589_nm": 0.001, "abbe_number": 87, "onset_of_direct_absorption_at_1_per_μm_eV": 6.41, "onset_above_band_gap_eV": 1.03, "onset_of_direct_absorption_at_10_per_μm_eV": 9.25, "direct_absorption_at_589_nm_per_μm": 0, "efficiency_of_an_ideal_solar_cell_0.5_μm_thick_by_direct_absorption_percent": 0.0}, "structure": {"cell": {"a": 6.008, "c": 8.422}, "sites": [["Li", "4a", 0, 0.2113, 0], ["Li", "4c", 0.2508, 0.2508, 0.625], ["Mn", "4b", 0.5, 0.2223, 0], ["F", "8d", 0.0026, 0.2402, 0.7636], ["F", "8d", 0.247, 0.4771, -0.0006]], "relaxed_in": "r²SCAN+U (U = 1.7 eV on Mn)", "starting_structure": "a calculated one from the Alexandria database"}, "ground_state": {"method": "r²SCAN+U", "program": "dft", "energy_above_hull_meV_per_atom": 34, "magnetic_order": "ferromagnetic", "kind_of_order_is_decided_in_this_method": false}, "notes_on_the_results": {"notes": ["Every transition is moved up by 1.23 eV, which makes the least direct gap 5.38 eV, as in HSE06. That is also its band gap.", "The transition across r²SCAN+U's least direct gap, at Γ, is forbidden or nearly so: its Kane energy 2|p|²/m is under 0.01 eV. No transition at that point up to 3.0 eV higher has a mean Kane energy of 1 eV.", "Direct absorption that is under 1 per μm, but can still matter in a thick piece, begins at the least direct gap of 5.38 eV.", "Some polarisation reaches 1 per μm at 6.24 eV, and at 6.50 eV all of them do, a spread of 0.26 eV. By axis, it is first reached at 6.50 eV across c and 6.24 eV along c.", "The remaining notes are on the crystal's structure and ground state.", "The magnetic order is undecided, since the lowest states are too close to rank with confidence.", "The gap depends on the order: in r²SCAN+U and on the same k-points, another state, with opposed spins and no net moment, has a gap that is 0.34 eV wider."]}, "run_times": {"this_property": ["HSE06 single point with band energies (28 atoms, 3×3×3 k-mesh, bands at 6 k-points, spin-polarised): 2.0 min on 16 vCPUs (Intel Xeon).", "r²SCAN+U single point with independent-particle optics (28 atoms, 144 k-points, 36-point k-mesh for the optics, 200 bands, k·p interpolation between the k-points, spin-polarised): 65 s on 16 vCPUs (Intel Xeon).", "r²SCAN+U single point with independent-particle optics (28 atoms, 144 k-points, 1 k-point for the optics, 64 empty bands, spin-polarised): 63 s on 16 vCPUs (Intel Xeon).", "Together these used 66 vCPU-minutes."]}}